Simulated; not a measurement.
{"formula": "CoNi2", "space_group": "C2/m", "property": "Bader charges", "method": {"name": "r²SCAN, with Bader's analysis of the density", "program": "our DFT code", "known_error": "In our tests on over 100 crystals, our DFT code's and VASP's mean charges of an element differed by 0.01 e in the median, and by about 0.3 e at most, in perchlorates, where our DFT code's match a calculation with all the electrons."}, "notes": ["A Bader charge is not an oxidation state: in a salt it's usually smaller, and in an alloy it also counts how the atoms share the space.", "Our own script averages the atoms' charges, and gives any maximum of the density on a bond between two like atoms of a non-metal or metalloid to those atoms.", "Electrons between the atoms, as in an electride, count as an atom's unless the density has a maximum there.", "The remaining notes are on the crystal's structure and ground state.", "r²SCAN puts the magnetic metals Cr, Fe and Co too low in energy beside many of their compounds, so one that has been made can seem unstable, most of all where that element is among its competing phases.", "r²SCAN can give a metal moments that are too large, or that the real one lacks, and can choose the wrong order."], "values": {"mean_charges_e": {"Co": 0.13, "Ni": -0.07}, "mean_basin_volumes_Å3": {"Co": 10.4, "Ni": 10.6}}, "structure": {"cell": {"a": 8.197, "b": 2.445, "c": 7.018, "beta": 115.68}, "sites": [["Co", "4i", 0.3322, 0, 0.1676], ["Ni", "2a", 0, 0, 0], ["Ni", "2c", 0, 0, 0.5], ["Ni", "4i", 0.334, 0, 0.6672]], "relaxed_in": "r²SCAN", "starting_structure": "a calculated one from the Alexandria database"}, "ground_state": {"method": "r²SCAN", "program": "our DFT code", "energy_above_hull_meV_per_atom": 24, "magnetic_order": "ferromagnetic"}, "notes_on_the_results": {"notes": ["The remaining notes are on the crystal's structure and ground state.", "Another structure of this formula, one from Alexandria in space group Immm, lies 18 meV per atom below the crystal."]}, "run_times": {"this_property": ["Our DFT code, r²SCAN single point with Bader charges (6 atoms, 1,458 k-points, spin-polarised): 50 s on 16 vCPUs (AMD EPYC)."]}}